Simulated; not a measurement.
{"formula": "La6Co2Au", "space_group": "Immm", "property": "Mössbauer parameters", "of": {"nucleus": "197Au"}, "method": {"name": "r²SCAN", "program": "dft", "known_error": "Those of linear gold(I) were 11 to 38% too small, and those of square-planar gold(III) up to 1.9 mm/s off, most of all where the measured one is near zero."}, "notes": ["Spin–orbit coupling is left out, which can move the gradients at and beside Au. In our tests it moved some heavy elements' by next to nothing, and Bi's in Bi₂Se₃ by over half.", "The line was fitted to shifts from −1.47 to +2.45 mm/s, so one outside that range may be further off.", "The remaining notes are on the crystal's structure and ground state.", "r²SCAN puts the magnetic metals Cr, Fe and Co too low in energy beside many of their compounds, so one that has been made can seem unstable, most of all where that element is among its competing phases."], "structure": {"cell": {"a": 9.322, "b": 10.334, "c": 10.459}, "sites": [["La", "8l", 0, 0.2924, 0.2046], ["La", "8m", 0.1976, 0, 0.1651], ["La", "8n", 0.311, 0.3286, 0], ["Co", "4g", 0, 0.1585, 0], ["Co", "4i", 0, 0, 0.361], ["Au", "2b", 0, 0.5, 0.5], ["Au", "2d", 0.5, 0, 0.5]], "relaxed_in": "r²SCAN", "starting_structure": "a calculated one from the Alexandria database"}, "values": {"sites": {"Au1": {"isomer_shift_mm_per_s": null, "quadrupole_splitting_mm_per_s": 2.83, "Vzz_1e21_V_per_m2": 24.9, "asymmetry": 0.66, "Vzz_axis": "along a"}, "Au2": {"isomer_shift_mm_per_s": null, "quadrupole_splitting_mm_per_s": -3.31, "Vzz_1e21_V_per_m2": -31.0, "asymmetry": 0.19, "Vzz_axis": "along a"}}}, "ground_state": {"method": "r²SCAN", "program": "dft", "energy_above_hull_meV_per_atom": 49, "magnetic_order": "none"}, "notes_on_the_results": {"notes": ["The parameters are for atoms at rest. Velocities are for the γ ray of 77.3 keV. The splitting has the sign of eQVzz, for the ground level's tabulated quadrupole moment Q of +547 mb (Stone, IAEA, INDC(NDS)-0833, 2021). A site's number counts its element's sites in the structure's order.", "At Au1 the isomer shift comes out as +5.08 mm/s.", "At Au2 the isomer shift comes out as +7.24 mm/s.", "By Löwdin's projections in the DFT code, Au1's d orbitals hold 9.63 electrons, and dxy + dx²−y² − (dxz + dyz)/2 − dz² is +0.02, with z along the axis of Vzz; Au2's d orbitals hold 9.54 electrons, and dxy + dx²−y² − (dxz + dyz)/2 − dz² is −0.02, with z along the axis of Vzz. These counts move charge from anions to cations, so they compare only between sites with like neighbours, and to about 0.03 electron. A positive imbalance makes Vzz more positive, but uneven p orbitals, which aren't counted, often outweigh it.", "The isomer shift is against a source in Pt, from the density at the nucleus by a straight line that is fitted to the measured shifts of 12 sites. It misses those by nearly a fifth of their range, so the shift isn't given as a value."]}, "run_times": {"this_property": ["r²SCAN single point with electric field gradients (18 atoms, 360 k-points): 5.3 min on 4 vCPUs (Intel Xeon).", "r²SCAN single point with electric field gradients on a coarser k-mesh as a check (18 atoms, 192 k-points): 3.7 min on 4 vCPUs (Intel Xeon).", "r²SCAN single point (18 atoms, 192 k-points): 39 s on 16 vCPUs (AMD EPYC).", "Together these used 47 vCPU-minutes."]}}